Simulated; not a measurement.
{"formula": "KAgHfTe2Se", "space_group": "P2_1/m", "property": "point defect", "of": {"defect": "Se vacancy"}, "method": {"name": "HSE06 supercell at one k-point, with the atoms held where r²SCAN+rVV10 left them after a search in PBEsol, and corrected for its size", "program": "VASP 6.6.1, with our DFT code for the band gap and the permittivities, and pydefect 0.10.1 for the correction", "known_error": "Seven anion vacancies' levels were 0.5 eV from measured ones on average."}, "notes": ["Charges from +2 to 0 were calculated, in a supercell of 48 atoms whose images lie 10.9 Å apart. There, at one mean-value k-point, away from Γ, VASP relaxed seven defect structures with PBEsol, and then, with r²SCAN+rVV10, the best at each charge that the defect held. A relaxation stops, often at its first step in the second functional, once it is predicted to gain under 4 meV more in the first or 8 meV in the second, and that gain is counted. One that runs out of steps may have up to 50 meV left. The size correction (after Kumagai and Oba) uses a static permittivity of 9 to 25 by axis, from our DFT code's perturbation theory with r²SCAN. That functional gives this crystal a direct gap of only 0.35 eV, so the permittivity is a rough one, from a coarse k-mesh that avoids the points of high symmetry.", "The remaining notes are on the crystal's structure and ground state.", "r²SCAN+rVV10 puts Cu's and Ag's filled d levels too high, so such a compound's gap is typically 0.6 to 1.1 eV too narrow, and can close."], "caution": "Some of these results are doubtful; see the notes after them.", "values": {"host_band_gap_eV": 0.62}, "structure": {"cell": {"a": 8.557, "b": 4.096, "c": 10.297, "beta": 109.94}, "sites": [["K", "2e", 0.2404, 0.25, 0.2254], ["Ag", "2e", 0.4261, 0.25, 0.8989], ["Hf", "2e", 0.8219, 0.25, 0.3454], ["Te", "2e", 0.4067, 0.25, 0.6268], ["Te", "2e", 0.7803, 0.25, 0.0597], ["Se", "2e", 0.9594, 0.25, 0.627]], "relaxed_in": "r²SCAN+rVV10", "starting_structure": "a calculated one from the Open Quantum Materials Database"}, "ground_state": {"method": "r²SCAN+rVV10", "program": "our DFT code", "energy_above_hull_meV_per_atom": 0, "magnetic_order": "none"}, "notes_on_the_results": {"notes": ["VASP then ran HSE06 on two of the defect's structures and on the perfect cell, with the atoms held. Those are the states that were stable in r²SCAN or might become so, and the hybrid hasn't tested any other charge. The valence-band top is the perfect cell's highest level, moved by r²SCAN's step from its k-point to the true top, and the gap of 0.6 eV is HSE06's by our DFT code. These values leave out spin–orbit coupling, which narrows the ground state's gap by 0.04 eV.", "As the Fermi level rises through the gap, the defect's charge seems to go from +2 to +1, then 0. (+2/+1) isn't settled: at a charge of +1, the search for a trapped electron found only one that has at most a quarter of its orbital on any one atom, and whose depth this method can't give. Such a carrier can still be a small polaron that one atom shares with its neighbours. By r²SCAN or r²SCAN+rVV10, with the self-interaction taken out, most that we examined had over two thirds of their orbital on seven atoms. (+1/0) isn't settled: at a charge of +1, the search for a trapped electron found only one that has at most a quarter of its orbital on any one atom, and whose depth this method can't give. It isn't known whether the defect can turn negative.", "Counting from the valence-band top, the study from r²SCAN+rVV10's energies, in the same gap, has (+2/0) unsettled at 0.47 eV. Not all of that study's levels are settled.", "At a charge of +2, its 3 nearest Hf (at first 2.73 Å away) move about 0.35 Å outwards.", "These further numbers aren't settled. By HSE06's own states, at +2 and 0, (+2/0) lies 0.03 eV below the conduction-band bottom.", "The study in r²SCAN has these doubts, which the hybrid hasn't tested. With the Fermi level at the conduction-band bottom, Te on Se's site and a distant vacancy of Te together cost 1.2 eV less, so there this vacancy may turn into such a pair."]}, "run_times": {"this_property": ["Our DFT code, r²SCAN single point, 2 runs (12 atoms): 18 s (32 k-points) and 43 s (120 k-points) on 4 vCPUs (Intel Xeon).", "Our DFT code, r²SCAN single point with band energies, 2 runs (12 atoms, 72 k-points): 15 s (bands at 120 k-points) and 21 s (bands at 37 k-points) on 16 vCPUs.", "Our DFT code, r²SCAN single point with band energies (12 atoms, 70 k-points, bands at 4 k-points): 27 s on 4 vCPUs (Intel Xeon).", "Our DFT code, HSE06 single point with band energies, 2 runs (12 atoms, 48 k-points): 6.0 min (bands at 3 k-points) and 6.5 min (bands at 5 k-points) on 16 vCPUs (Intel Xeon).", "Our DFT code, HSE06 single point (12 atoms, 48 k-points): 2.9 min on 16 vCPUs (Intel Xeon).", "Our DFT code, r²SCAN DFPT permittivity and Born charges with their ground state (12 atoms, 30 k-points): 5.8 min on 16 vCPUs (Intel Xeon).", "Our DFT code, r²SCAN DFPT Γ-point phonons with their ground state (12 atoms, 30 k-points): 23 min on 16 vCPUs (Intel Xeon).", "pydefect, finite-size charge corrections, 10 runs: 2 s each on 4 vCPUs, summing to 20 s.", "Its runs, timed or not, include those on the perfect crystal, and the semilocal search for the defect's structures."]}}